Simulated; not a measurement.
{"formula": "EuLu2O4", "space_group": "Pnma", "property": "Bader charges", "method": {"name": "r²SCAN, with Bader's analysis of the density", "program": "our DFT code", "known_error": "In our tests on over 100 crystals, our DFT code's and VASP's mean charges of an element differed by 0.01 e in the median, and by about 0.3 e at most, in perchlorates, where our DFT code's match a calculation with all the electrons."}, "notes": ["A Bader charge is not an oxidation state: in a salt it's usually smaller, and in an alloy it also counts how the atoms share the space.", "Our own script averages the atoms' charges, and gives any maximum of the density on a bond between two like atoms of a non-metal or metalloid to those atoms.", "The remaining notes are on the crystal's structure and ground state.", "r²SCAN can make the volume of a compound of divalent Eu 5% too small.", "r²SCAN puts europium's filled 4f states too high, so the real gap may be much wider than r²SCAN's.", "r²SCAN can choose the wrong magnetic order, or give one to a crystal that really has none."], "caution": "The crystal's structure or ground state is in some doubt; see the notes after the results.", "structure": {"cell": {"a": 9.891, "b": 3.322, "c": 11.713}, "sites": [["Eu", "4c", 0.2468, 0.25, 0.151], ["Lu", "4c", 0.0749, 0.25, 0.3882], ["Lu", "4c", 0.0784, 0.25, 0.8908], ["O", "4c", 0.077, 0.25, 0.5768], ["O", "4c", 0.2899, 0.25, 0.8285], ["O", "4c", 0.3756, 0.25, 0.5209], ["O", "4c", 0.4824, 0.25, 0.2832]], "relaxed_in": "r²SCAN", "starting_structure": "a calculated one from the Materials Project"}, "values": {"mean_charges_e": {"Eu": 1.55, "Lu": 2.14, "O": -1.46}, "mean_basin_volumes_Å3": {"Eu": 17.2, "Lu": 11.8, "O": 13.8}}, "ground_state": {"method": "r²SCAN", "program": "our DFT code", "energy_above_hull_meV_per_atom": 0, "magnetic_order": "antiferromagnetic", "kind_of_order_is_decided_in_this_method": false}, "notes_on_the_results": {"notes": ["The remaining notes are on the crystal's structure and ground state.", "The magnetic order is undecided, since the lowest states are too close to rank with confidence.", "The gap depends on the order: in r²SCAN and on the same k-points, another state, with a net moment of 7.0 μB per formula unit, has a gap that is 0.11 eV narrower."]}, "run_times": {"this_property": ["Our DFT code, r²SCAN single point with Bader charges (28 atoms, 108 k-points, spin-polarised): 2.7 min on 16 vCPUs (AMD EPYC)."]}}